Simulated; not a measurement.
{"formula": "PdZrF6", "space_group": "R-3", "property": "quasiparticle band gap", "method": {"name": "G₀W₀ from r²SCAN, without phonons or spin–orbit coupling", "program": "VASP 6.6.1", "known_error": "We have no test on such magnets, and in our tests on 16 magnetic insulators of 3d metals, G₀W₀ from r²SCAN missed the measured gap, mostly an optical one, by 0.35 eV on average and by 1.1 at worst, and was usually too narrow."}, "notes": ["Whether the gap is direct is judged in the zone of the magnetic cell, which is twice as large as the crystal's primitive cell and folds its bands.", "Spin–orbit coupling on Pd could move the gap by tenths of an eV or more, either way.", "Excitations within a partly filled d shell can absorb light far below this gap.", "VASP gives the quasiparticle levels, in the ground state's magnetic order, and our own scripts extrapolate them in k-points and basis and interpolate them between k-points.", "The remaining notes are on the crystal's structure and ground state.", "r²SCAN can choose the wrong magnetic order, or give one to a crystal that really has none."], "caution": "Some of these results are doubtful; see the notes after them.", "structure": {"cell": {"a": 5.379, "c": 14.744}, "sites": [["Pd", "3a", 0, 0, 0], ["Zr", "3b", 0, 0, 0.5], ["F", "18f", 0.0121, 0.3808, 0.2461]], "relaxed_in": "r²SCAN", "starting_structure": "a calculated one from the Materials Project"}, "values": {"band_gap_eV": 5.52, "gap_type": "direct, or nearly so", "least_direct_gap_eV": 5.52, "numerical_error_eV": 0.21, "band_gap_with_spin_orbit_eV": null, "band_gap_in_r²SCAN_eV": 2.55, "quasiparticle_weight_at_valence_top": 0.76, "quasiparticle_weight_at_conduction_bottom": 0.74}, "ground_state": {"method": "r²SCAN", "program": "our DFT code", "energy_above_hull_meV_per_atom": 40, "band_gap_eV": 2.55, "magnetic_order": "antiferromagnetic"}, "notes_on_the_results": {"notes": ["Other k-points, in another valley or along a flat band, lie so near an edge in energy that whether the gap is direct is too close to tell.", "By their charge within the atoms' spheres, the states at the top are 60% Pd d and 32% F p, and those at the bottom 75% Pd d and 13% F p. In these runs r²SCAN's own gap is 2.55 eV. The electrons' permittivity ε∞, in the RPA on r²SCAN's orbitals, is 2.5 on the finest mesh. The quasiparticles' weights Z are 0.76 at the top and 0.74 at the bottom.", "Convergence: meshes of 4 and 8 k-points, with the screening and the empty bands cut off at 100 eV, put the two edge states 5.69 eV apart. Extrapolating the mesh changes that by −0.03 eV, and extrapolating the basis by −0.14 eV. These steps are numerical, and only their sum is G₀W₀'s gap. The basis's effect was found on a coarse mesh, in the chemical cell with parallel spins, with cutoffs of up to 400 eV, and carried to these states by a fit on their orbitals. The gap's numerical error is about ±0.21 eV, mostly from the basis.", "With spin–orbit coupling and the spins along c, the gap is 5.49 eV. The shifts are those of like states in self-consistent r²SCAN+U, at the edges' k-points and others near them in energy. That run has a U of 4 eV, starts from the collinear filling of the d orbitals, and tries no other. These values with the coupling are unsure, since on Pd the coupling may be strong enough to reorder a shell or to bring another level to the gap, which such shifts would miss."]}, "run_times": {"this_property": ["Our DFT code, r²SCAN single point with band energies (16 atoms, 200 k-points, bands at 1 k-point, spin-polarised): 22 s on 16 vCPUs (AMD EPYC)."]}}